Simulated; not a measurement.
{"formula": "SrCaPtGa", "space_group": "Amm2", "property": "relaxed structure and formation energy", "method": {"name": "r²SCAN", "program": "our DFT code", "known_error": "On alloys and other crystals with few anions or none in our tests, it missed measured formation enthalpies by 0.05 eV per atom and volumes by 1.5% on average. Its competing phases and elements may have used any of our builds. Put on one zero, their energies agreed within 0.13 meV per atom in nine of ten, but about one magnetic run in fifty ended in another state."}, "notes": ["A learned potential took the relaxation's first steps, and DFT finished it. No distortion of lower symmetry was looked for, except any that an order of spins or orbitals brings, so the crystal may be unstable against one.", "The values with spin–orbit coupling rest on a further run, with no atom moved. All the others leave it out. In our tests on six compounds, our DFT code and VASP differed by 0.01 eV per atom on average in the coupling's effect on the formation energy.", "The hull is built from a list of measured and predicted phases of these elements, in the same method. Most of those were relaxed by a learned potential and then loosely by DFT, which in a few left the potential's cell as it was.", "In our tests the cohesive energies of 22 transition metals missed by 0.4 eV per atom on average, and a compound carries its elements' errors in proportion.", "The states at the Fermi level are averaged over about 0.1 eV.", "The formation energy is relative to fcc Sr (ferromagnetic in r²SCAN, unlike the real metal; the moments lower that metal by about 8 meV per Sr atom), fcc Ca, fcc Pt and α-Ga.", "Our list of phases has no other structure of this formula, so none was compared."], "values": {"formation_energy_eV_per_atom": -0.758, "energy_above_hull_meV_per_atom": 52, "cohesive_energy_eV_per_atom": 3.86, "band_gap_eV": 0.0, "states_at_fermi_level_per_eV_per_atom": 0.56, "unenhanced_sommerfeld_coefficient_mJ_per_K2_per_mol_of_atoms": 1.31, "density_g_per_cm3": 6.02, "volume_Å3_per_atom": 27.05, "magnetic_order": "none", "formation_energy_with_spin_orbit_eV_per_atom": -0.737, "band_gap_with_spin_orbit_eV": 0.0, "states_at_fermi_level_with_spin_orbit_per_eV_per_atom": 0.59, "dimensions_of_bonding": 3, "is_polar": true, "nearest_neighbours_Å": {"Pt–Ga": 2.5, "Ca–Pt": 3.05, "Sr–Ga": 3.2}, "neighbours": {"Sr": "3 Ga (2 at 3.20 and 1 at 3.29 Å), 4 Pt at 3.29 Å and 6 Ca (2 at 3.86 and 4 at 3.94 Å)", "Ca": "3 Pt (2 at 3.05 and 1 at 3.50 Å), 4 Ga at 3.23 Å and 6 Sr (2 at 3.86 and 4 at 3.94 Å)", "Pt": "2 Ga at 2.50 Å (121° apart), 3 Ca (2 at 3.05 and 1 at 3.50 Å) and 4 Sr at 3.29 Å", "Ga": "2 Pt at 2.50 Å (121° apart), 3 Sr (2 at 3.20 and 1 at 3.29 Å) and 4 Ca at 3.23 Å"}, "lowest_mixture_of_other_formulas": [{"formula": "Ca3Pt2Ga2", "space_group": "Pbcm", "share_of_atoms": 0.583, "formation_energy_eV_per_atom": -0.936, "structure_is_from": "the Materials Project"}, {"formula": "Sr7Pt3", "space_group": "Pnma", "share_of_atoms": 0.211, "formation_energy_eV_per_atom": -0.664, "structure_is_from": "the Materials Project"}, {"formula": "Sr8Ga7", "space_group": "P2_13", "share_of_atoms": 0.136, "formation_energy_eV_per_atom": -0.481, "structure_is_from": "the Materials Project"}, {"formula": "Sr3Pt2Ga2", "space_group": "Pbcm", "share_of_atoms": 0.07, "formation_energy_eV_per_atom": -0.828, "structure_is_by_analogy": true}], "energy_above_that_mixture_meV_per_atom": 52}, "structure": {"cell": {"a": 4.365, "b": 4.43, "c": 11.191}, "sites": [["Sr", "2a", 0, 0, 0], ["Ca", "2b", 0.5, 0, 0.284], ["Pt", "2b", 0.5, 0, 0.5965], ["Ga", "2a", 0, 0, 0.7061]], "relaxed_in": "r²SCAN", "before_relaxation": {"source": "a calculated one from the Alexandria database", "space_group": "Amm2", "cell": {"a": 4.432, "b": 4.352, "c": 11.375}, "sites": [["Sr", "2a", 0, 0, 0], ["Ca", "2b", 0.5, 0, 0.2838], ["Pt", "2b", 0.5, 0, 0.5971], ["Ga", "2a", 0, 0, 0.7081]]}}, "notes_on_the_results": {"notes": ["No moments survive from a start with parallel spins."]}, "run_times": {"relaxation_and_ground_state": ["The learned potential PET-MAD, first guess at the structure, which DFT may not use (4 atoms): 12 s on 4 vCPUs (AMD EPYC).", "Our DFT code, r²SCAN single point, 3 runs (4 atoms): from 10 s (288 k-points, light settings) to 13 s (288 k-points, spin-polarised, light settings) on 4 vCPUs (AMD EPYC), summing to 35 s.", "Our DFT code, r²SCAN relaxation (4 atoms, 420 k-points, 5 steps): 23 s on 4 vCPUs (AMD EPYC).", "Our DFT code, r²SCAN relaxation (4 atoms, 1,944 k-points, 5 steps): 20 s on 16 vCPUs (AMD EPYC).", "Our DFT code, r²SCAN single point with band energies (4 atoms, 400 k-points, bands at 351 k-points): 23 s on 4 vCPUs (AMD EPYC).", "Our DFT code, r²SCAN single point with density of states (4 atoms, 1,664 k-points): 16 s on 16 vCPUs (AMD EPYC).", "Our DFT code, r²SCAN+SOC single point with density of states (4 atoms, 1,664 k-points): 36 s on 16 vCPUs (AMD EPYC).", "Together these used 25 vCPU-minutes."]}}